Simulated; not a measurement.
{"film": "amorphous Na₂Si₂O₅", "guest": "Al", "charge": "+3", "method": "Plane-wave PAW DFT in our DFT code, at Γ, in fixed periodic cells with one added atom of the guest. Many starts were proposed by a learned potential, and r²SCAN found every structure here, with a cutoff of 330 eV, coarse grids and a held total spin. Energies are single points at those structures, with a free spin and the program's search for lower electronic states, in r²SCAN, r²SCAN+rVV10 and PBEsol at 570 eV, and in HSE06 and DD-PBE0 at 510 eV. (The cutoffs are smooth, and the program's warnings quote their upper ends, 10% higher.) Another method may prefer another site, spin or path than r²SCAN's. DD-PBE0 is PBE0 with 1/ε∞ of exact exchange, here 0.44. A full shell with a wide gap was tested for a magnetic state only in r²SCAN. There is no spin–orbit coupling, and no thermal or zero-point term. A cell's highest filled and lowest empty Kohn–Sham levels are given where they lie at the guest, shifted for its images, which can put them outside the gap.", "cells": "The film is modelled by 6 periodic cells, with no surface, which were chosen from 8 for a low energy, a wide gap and few dangling bonds. First the learned potential PET-MAD-S 1.6 quenched them from the melt at a median rate of about 70 K/ps, with springs to keep hot anions from pairing. r²SCAN, in an earlier build of our DFT code, then aged each by keeping whichever of over 100 local disturbances lowered it, and r²SCAN+rVV10 relaxed it to zero stress. This record uses 2 of them.", "check_against_measurements": "This film and charge haven't been checked. In the method's main check, which it missed, singly charged ions' barriers in SiO₂ and As₂Se₃ were about a quarter too low. Six looser comparisons were from 56% too low to 31% too high, and four disputed or doubtful measurements were missed by factors of 2 to 9.", "known_errors": "Cells' barriers scatter by a median 21% of their mean. A missed chain leaves a barrier too high, and a missed site too low. Searched twice as hard from another seed, 11 barriers under 2.8 eV moved by a mean of 7% (37% at worst). Higher ones are usually too high: 11 moved by a mean of 12% (39% at worst), mostly downwards. The RPA, at r²SCAN's structures, differed from 113 full shells' barriers by a mean of 4%, and VASP's r²SCAN from 14 barriers by 1%. In cells four times as large, 9 barriers at charge +1 moved by a mean of 1.4%, and 3 other saddles weren't found again. Real films have rarer and deeper traps, and other defects, than a few small cells do.", "film_alone": {"atoms_in_a_cell": {"Na": 24, "O": 60, "Si": 24}, "density_g_per_cm3": 2.49, "r²SCAN_permittivity_at_Γ_as_a_median_of_three_cells": {"static": 5.92, "optical": 2.27}, "gap_at_Γ_eV": {"r²SCAN": 4.28, "r²SCAN+rVV10": 4.16, "PBEsol": 3.69, "HSE06": 5.36, "DD-PBE0": 8.0}}, "definitions": "A cell's barrier is the highest top on the lowest chain of hops found that takes the guest from its lowest site to a site at least 10 Å away, and counts from the lowest site. The search, in r²SCAN, pulled the guest from the low sites in many directions, ran elastic bands between some of them, converged the saddles that mattered, and relaxed to both sides of each. The other methods were run only at the first site and r²SCAN's one or two highest tops, so they can miss their own highest. It's that atom's own barrier, with no field and no other defect. The charge is the whole cell's, and the barrier has no correction for its images. The film's strain energy is that of its atoms as they stand, with the guest taken away, over the untouched film. Its lasting change compares the last site with the first, each emptied and relaxed. Two of the film's atoms count as bonded up to 0.33 Å over their covalent radii's sum, unless both are Si, Ge, B or P and they share two or more N, O or C neighbours. A bond is listed as broken or made only if their distance also changes by over 0.5 Å, and a metal's contacts with metals, Si or Ge aren't listed.", "this_charge's_mean_energy_over_the_stablest_at_mid-gap_eV": {"r²SCAN": 0.0, "HSE06": 0.0}, "mean_barrier_eV": {"r²SCAN": 3.89, "r²SCAN+rVV10": 3.87, "PBEsol": 3.49, "HSE06": 3.91, "DD-PBE0": 4.08}, "methods_spread_percent_of_r²SCAN's": 15, "methods_agree_on_the_cells'_order": false, "rates": {"about": "log₁₀ of the rate a second of such a move, from each method's mean barrier, with an assumed prefactor of 10¹³ a second, no field, and the film and the charge unchanged. An error of 0.2 eV is 1.5 powers of ten at 400 °C.", "100 °C": {"r²SCAN": -39.5, "r²SCAN+rVV10": -39.3, "PBEsol": -34.1, "HSE06": -39.8, "DD-PBE0": -42.1, "r²SCAN's_slowest_and_fastest_cells": [-40.7, -38.4]}, "400 °C": {"r²SCAN": -16.1, "r²SCAN+rVV10": -16.0, "PBEsol": -13.1, "HSE06": -16.3, "DD-PBE0": -17.5, "r²SCAN's_slowest_and_fastest_cells": [-16.8, -15.5]}}, "by_cell": {"cell 1": {"search": "505 pulls (39 of them drawing together atoms of the film that had lost a bond) and 14 bands met 397 sites and 35 converged saddles, in 32,836 force calls, of which the last 192 gained little or nothing.", "barrier_eV": {"r²SCAN": 3.97, "r²SCAN+rVV10": 3.98, "PBEsol": 3.46, "HSE06": 3.82, "DD-PBE0": 3.99, "RPA on r²SCAN's orbitals, at Γ only, with a screening cutoff of 400 eV": 3.95}, "r²SCAN": {"lowest_site": {"film's_bonds_changed": {"broken": {"Na–O": 57, "Si–O": 2}, "made": {"Na–O": 55, "Si–O": 2}}, "neighbours_Å": "O 1.74, O 1.76, O 1.77, O 1.77", "guest's_Bader_charge_e": 2.6, "cell's_moment_μB": 0, "film's_strain_energy_eV": 7.17, "atoms_within_3.6_Å_of_the_guest_xyz": "O 1.05 0.78 1.15; O -0.69 -1.42 0.77; O 0.96 -0.61 -1.35; O -1.10 1.31 -0.45; Na 3.09 -0.42 0.18; Si -1.50 2.06 -1.80; Na 0.98 -2.91 -0.59; Na 0.44 3.03 0.70; Si 1.27 1.08 2.71; Si -0.65 -2.32 2.18; Na -2.82 -1.62 -0.19; Si 1.43 -0.77 -2.93; O -1.82 0.93 -2.92"}, "highest_top": {"distance_from_the_lowest_site_Å": 3.2, "film's_bonds_changed_since_then": {"broken": {"Na–O": 21}, "made": {"Na–O": 22, "Si–O": 1}}, "neighbours_Å": "O 1.77, O 1.77, O 1.77, O 2.02", "guest's_Bader_charge_e": 2.57, "cell's_moment_μB": 0, "film's_strain_energy_eV": 6.98, "atoms_within_3.6_Å_of_the_guest_xyz": "O -0.60 1.65 0.19; O 0.43 -1.06 -1.35; O 0.09 -1.45 1.02; O 1.64 0.88 0.77; Si 0.88 -2.24 -0.21; Si 0.49 2.01 1.33; O -2.20 -0.10 1.87; O -0.07 1.42 2.74; Na 1.73 -0.92 2.60; Na -1.49 -1.31 -2.61; Si 3.04 1.22 -0.22; O 2.40 -2.37 0.12; O 2.75 0.94 -1.72; O 0.30 2.06 -2.70; Na 1.27 0.03 -3.19; Si -1.71 1.00 2.88"}, "hops": [{"top_eV": 1.57, "top_is": "the highest point of a pull or a band, as no saddle converged", "neighbours_at_the_top_Å": "O 1.73, O 1.74, O 1.77, O 1.78", "next_site_eV": 0.35, "neighbours_there_Å": "O 1.75, O 1.75, O 1.77, O 1.78", "guest_moves_Å": 0.4, "film's_largest_move_Å": 2.0, "lesser_sites_passed": 2}, {"top_eV": 2.34, "neighbours_at_the_top_Å": "O 1.73, O 1.75, O 1.83, O 1.85", "next_site_eV": 1.32, "neighbours_there_Å": "O 1.80, O 1.80, O 1.81, O 1.89, O 2.03", "guest_moves_Å": 2.0, "film's_largest_move_Å": 2.3}, {"top_eV": 3.97, "neighbours_at_the_top_Å": "O 1.77, O 1.77, O 1.77, O 2.02", "next_site_eV": 1.45, "neighbours_there_Å": "O 1.75, O 1.76, O 1.79, O 1.83", "guest_moves_Å": 3.2, "film's_largest_move_Å": 3.2, "lesser_sites_passed": 3}, {"top_eV": 3.78, "neighbours_at_the_top_Å": "O 1.73, O 1.74, O 1.82, O 1.90, Na 3.20", "next_site_eV": 1.71, "neighbours_there_Å": "O 1.78, O 1.81, O 1.85, O 1.92, O 1.96", "guest_moves_Å": 3.1, "film's_largest_move_Å": 2.6, "lesser_sites_passed": 8}, {"top_eV": 3.26, "neighbours_at_the_top_Å": "O 1.72, O 1.78, O 1.83, O 1.90", "next_site_eV": 1.34, "neighbours_there_Å": "O 1.74, O 1.77, O 1.78, O 1.78", "guest_moves_Å": 2.1, "film's_largest_move_Å": 2.9}, {"top_eV": 2.83, "neighbours_at_the_top_Å": "O 1.71, O 1.73, O 1.73, O 2.15", "next_site_eV": 2.32, "neighbours_there_Å": "O 1.69, O 1.72, O 1.75, O 1.83", "guest_moves_Å": 1.4, "film's_largest_move_Å": 1.8}], "film's_bonds_changed_at_the_end": {"broken": {"Na–O": 45}, "made": {"Na–O": 39, "Si–O": 1}}, "lasting_change_in_the_film_eV": -0.63}}, "cell 2": {"search": "4 paths that a learned potential proposed, 628 pulls (55 of them drawing together atoms of the film that had lost a bond) and 18 bands met 451 sites and 118 converged saddles, in 44,610 force calls, of which the last 7,752 gained little or nothing. It had gone on from a lower site that was found after it first ended.", "barrier_eV": {"r²SCAN": 3.81, "r²SCAN+rVV10": 3.76, "PBEsol": 3.52, "HSE06": 4.0, "DD-PBE0": 4.17}, "r²SCAN": {"lowest_site": {"film's_bonds_changed": {"broken": {"Na–O": 29, "Si–O": 1}, "made": {"Na–O": 26, "Si–O": 1}}, "neighbours_Å": "O 1.74, O 1.74, O 1.76, O 1.77", "guest's_Bader_charge_e": 2.6, "cell's_moment_μB": 0, "film's_strain_energy_eV": 7.91, "atoms_within_3.6_Å_of_the_guest_xyz": "O 0.36 1.70 0.03; O 0.69 -0.73 -1.42; O 0.59 -0.81 1.45; O -1.77 -0.18 -0.02; Si 0.17 -2.13 -2.08; Na -1.31 -2.55 0.93; Si 1.72 2.42 0.54; Si -3.04 0.33 -0.85; Si 1.27 -1.61 2.65; O -0.58 -3.13 -1.12; Na -2.25 0.22 2.61; O 2.59 1.74 1.64; Na 2.13 0.72 -2.75; Na -0.97 2.87 -1.91; O -2.60 1.29 -2.12"}, "highest_top": {"distance_from_the_lowest_site_Å": 6.1, "film's_bonds_changed_since_then": {"broken": {"Na–O": 40, "Si–O": 1}, "made": {"Na–O": 38, "Si–O": 1}}, "neighbours_Å": "O 1.73, O 1.79, O 1.80, O 2.17, O 2.37", "guest's_Bader_charge_e": 2.61, "cell's_moment_μB": 0, "film's_strain_energy_eV": 10.83, "atoms_within_3.6_Å_of_the_guest_xyz": "O -0.08 -1.59 -0.68; O 1.59 0.00 0.83; O -1.50 0.99 -0.08; O 0.94 1.41 -1.36; O -0.69 -0.85 2.10; Si 2.49 1.13 1.55; Na -0.55 3.12 -0.07; Na 1.36 -2.49 1.42; Si -3.02 1.04 0.46; Na 2.66 -1.50 -1.06; Si -0.34 -3.00 -1.42; Si 2.33 2.15 -1.04; O 2.35 2.51 0.57"}, "hops": [{"top_eV": 3.48, "neighbours_at_the_top_Å": "O 1.66, O 1.71, O 1.72", "next_site_eV": 0.33, "neighbours_there_Å": "O 1.72, O 1.73, O 1.74, O 1.76", "guest_moves_Å": 1.8, "film's_largest_move_Å": 1.9, "lesser_sites_passed": 8}, {"top_eV": 3.4, "neighbours_at_the_top_Å": "O 1.70, O 1.71, O 1.73, O 2.23", "next_site_eV": 1.01, "neighbours_there_Å": "O 1.72, O 1.74, O 1.76, O 1.77", "guest_moves_Å": 1.6, "film's_largest_move_Å": 1.6, "lesser_sites_passed": 1}, {"top_eV": 3.11, "neighbours_at_the_top_Å": "O 1.74, O 1.75, O 1.79, O 1.92", "next_site_eV": 1.65, "neighbours_there_Å": "O 1.78, O 1.80, O 1.81, O 1.91, O 2.26", "guest_moves_Å": 1.2, "film's_largest_move_Å": 2.7, "lesser_sites_passed": 3}, {"top_eV": 3.7, "neighbours_at_the_top_Å": "O 1.72, O 1.73, O 1.78, O 2.38", "next_site_eV": 0.92, "neighbours_there_Å": "O 1.73, O 1.75, O 1.76, O 1.80", "guest_moves_Å": 4.7, "film's_largest_move_Å": 3.3, "lesser_sites_passed": 5}, {"top_eV": 3.76, "neighbours_at_the_top_Å": "O 1.72, O 1.78, O 1.81, O 1.86", "next_site_eV": 1.87, "neighbours_there_Å": "O 1.74, O 1.77, O 1.77, O 1.84", "guest_moves_Å": 1.8, "film's_largest_move_Å": 2.9, "lesser_sites_passed": 4}, {"top_eV": 3.81, "neighbours_at_the_top_Å": "O 1.73, O 1.79, O 1.80, O 2.17, O 2.37", "next_site_eV": 2.44, "neighbours_there_Å": "O 1.75, O 1.78, O 1.78, O 1.81", "guest_moves_Å": 4.9, "film's_largest_move_Å": 6.1, "lesser_sites_passed": 18}], "film's_bonds_changed_at_the_end": {"broken": {"Na–O": 50, "Si–O": 1}, "made": {"Na–O": 51, "Si–O": 1}}, "lasting_change_in_the_film_eV": 0.37}}}, "doubts": ["Some of these results are doubtful; see the notes after them."], "notes_on_the_results": {"doubts": ["The search in cell 1 was still finding lower chains or sites near its end."]}, "run_times": ["further relaxations at one charge, in r²SCAN at the searches' cutoff, in our DFT code, 2 runs (109 atoms): 995 to 1,422 s each on 8 vCPUs (AMD EPYC, Intel Xeon).", "a stretch of the search for hops, in r²SCAN at the searches' cutoff, in our DFT code, 8 runs (109 atoms): 6,314 to 8,007 s each on 8 vCPUs (AMD EPYC, Intel Xeon).", "searches for saddles and their ends with a learned potential, and not DFT, 6 runs (109 atoms): 391 to 879 s each on one shared H100.", "a stretch of the search for hops, in r²SCAN at the searches' cutoff, in our DFT code, 10 runs (109 atoms): 2,653 to 10,651 s each on 16 vCPUs (AMD EPYC, Intel Xeon, Intel Xeon 6975P-C).", "single points in r²SCAN, with the search for lower states, in our DFT code, 9 runs (108 to 109 atoms): 76 to 285 s each on 8 vCPUs (AMD EPYC, AMD EPYC 9755).", "single points in r²SCAN, then r²SCAN+rVV10, then PBEsol, with the search for lower states, in our DFT code, 6 runs (109 atoms): 65 to 182 s each on 8 vCPUs (AMD EPYC, AMD EPYC 9755, Intel Xeon).", "single points in HSE06, then DD-PBE0, with the search for lower states, in our DFT code, 6 runs (109 atoms): 14 to 19 s each on one H100.", "relaxations of the film with the guest taken out, in r²SCAN at the searches' cutoff, in our DFT code, 3 runs (108 atoms): 331 to 493 s each on 4 vCPUs (AMD EPYC 9755, Intel Xeon).", "single point with r²SCAN, then the RPA, in our DFT code, 3 runs (109 atoms): 42 to 46 s each on one H100.", "saddles from proposed paths, in r²SCAN at the searches' cutoff, in our DFT code (109 atoms): 2,129 s on 8 vCPUs (AMD EPYC).", "a stretch of the search for hops, in r²SCAN at the searches' cutoff, in our DFT code, 2 runs (109 atoms): 390 to 808 s each on one H100."]}